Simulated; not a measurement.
{"title": "Dissociative adsorption, on bare Cu(111): O₂ dissociates at its O–O bond", "sort": "dissociative adsorption", "process": "Steps of this sort occur in chemical vapour and atomic layer deposition. These molecules and this surface are one of many combinations that were calculated for comparison, and need not be a working process.", "equation": "O₂ → O* + O*", "notation": "A star marks what is bound to the surface.", "surface": "bare Cu(111)", "molecules": ["O₂, oxygen"], "series": [{"series": "on several surfaces: O₂ dissociates at its O–O bond", "what_changes": "the surface", "here": "bare Cu(111)"}], "method": {"slab": "The slab was cut from the bulk crystal, with 4 atomic layers. The lowest 2 are held at the bulk's places. The cell has r²SCAN+rVV10's own lattice constants. For this record DFT relaxed all but the 32 held atoms of the slab's 64 (Cu₆₄), in a periodic cell of 10.07 by 10.07 Å at 120° (0.88 nm²) that is 20 Å high.", "dft": "Plane-wave PAW DFT in our DFT code, with a cutoff of 540 eV (around which the plane waves fade out), a 4×4 mesh of k-points shifted from Γ by 0.5 and 0.5 of a step, Gaussian smearing of 0.2 eV and a dipole correction. Each gas is one molecule in a box, at the same cutoff. Structures were converged on r²SCAN+rVV10's own forces, to 0.03 eV/Å unless a doubt says otherwise, by our optimiser, in which a learned potential only chooses the next point. Each energy is then a single point with a search for lower electronic states, magnetic ones included. The values in rev-vdW-DF2 and RPBE are such single points on r²SCAN+rVV10's structures, and not those methods' own minima or saddles. RPBE has no dispersion term, so can put a state that dispersion binds, as it does a large adsorbed molecule, far too high.", "search": "Paths were searched with the potential PET-MAD (PET-MAD-S 1.6, learned from r²SCAN without spin), with D3(BJ) added. From 2 choices of reacting atoms it relaxed 223 poses with the bonds half made, tried to climb from 32 of them to saddles, and drove the bonds from 20 other starts, and found 52 paths, repeats included. The choices were of these sorts: over one Cu atom; with the molecule's O brought to a Cu atom bonded to nine Cu, and its O to a Cu atom bonded to nine Cu. A second learned potential made 146 further searches for saddles and relaxed 200 poses of the adsorbed gas. 5 of the lowest paths were then tried in DFT. The record gives one that runs downhill from the gas if there is one, and otherwise the lowest, preferring those without side reactions. Each saddle has a negative curvature in DFT, and was followed down on both sides. A lower path, or another reaction altogether, may exist. Any barrier between the gas and the path's start wasn't searched for in DFT.", "zero_point_terms": "They are harmonic, from the vibrations of 3 atoms at and around the reacting bonds, with all the others held. Each is for r²SCAN+rVV10's own states, and needn't suit a method whose value is between others.", "warnings": "The optimiser's points go through the program's interface for dynamics, which can warn of a trajectory's energy whenever the search jumps to an unrelated structure. A real change of electronic state at a given structure shows against its single point, and is then listed as a doubt."}, "known_errors": ["This sort of step missed our check against measurements. Against 10 barriers from the gas to the dissociation of H₂, CH₄ and NH₃ on elemental metals, derived from experiments, r²SCAN+rVV10 was off by 0.34 eV on average (55% of their mean size), and too low in 9. Of 24 differences over 0.3 eV between those cases, r²SCAN+rVV10 had the right sign in 24, and was off by 0.26 eV (35%) on average. Most of the references are for a rigid face, where ours relaxes. That of H₂ on Ru is on the way in from the gas, where ours is a later saddle. No precursor was checked.", "In 97 random steps of this kind, searched with one potential, a second search with twice the tries found a path more than 0.1 eV lower, or one with no barrier, in 16, where barriers averaged 0.9 eV. Three slower ones hadn't ended, and neither search can find a mechanism that wasn't among its routes.", "On our structures, mostly of non-metals, VASP's single points repeated 133 of r²SCAN+rVV10's barriers to 0.008 eV on average (1% of their mean size), and 159 reaction energies to 0.012 eV (1%). A finer k-mesh moved such values by under 0.01 eV on average (under 1%), and by 0.17 eV at most.", "Energies are electronic ones, extrapolated to no smearing, with no zero-point, thermal or entropy terms and no spin–orbit coupling. They hold for this slab and coverage, and the slab's size wasn't varied for this case."], "reacting_bonds": {"site_and_mechanism": "over one Cu atom", "bonds_to_break": ["O65–O66"], "pairs_that_the_search_drew_together": ["O65–Cu60", "O66–Cu60"]}, "outcome": "One saddle was found on the path.", "values": [{"quantity": "barrier", "definition": "The energy of the saddle less that of the path's start.", "eV": {"r²SCAN+rVV10": 0.11, "rev-vdW-DF2": 0.11, "RPBE": 0.15}, "agreement": "The slab's 2 methods with dispersion span 0.00 eV, or 0% of r²SCAN+rVV10's value.", "zero_point_term_to_add_eV": {"r²SCAN+rVV10": -0.04}}, {"quantity": "saddle's energy from the gas", "definition": "The energy of the saddle less that of the reactants apart. It's negative where the saddle lies below the gas's level.", "eV": {"r²SCAN+rVV10": -0.97, "rev-vdW-DF2": -0.81, "RPBE": 0.07}, "agreement": "The slab's 2 methods with dispersion agree on the sign, and span 0.16 eV, or 16% of r²SCAN+rVV10's value. RPBE, without dispersion, has the opposite sign to r²SCAN+rVV10.", "zero_point_term_to_add_eV": {"r²SCAN+rVV10": 0.0}}, {"quantity": "reverse barrier", "definition": "The energy of the saddle less that of the path's end.", "eV": {"r²SCAN+rVV10": 2.44, "rev-vdW-DF2": 2.17, "RPBE": 2.08}, "agreement": "The slab's 2 methods with dispersion span 0.27 eV, or 11% of r²SCAN+rVV10's value.", "zero_point_term_to_add_eV": {"r²SCAN+rVV10": -0.06}}, {"quantity": "adsorption energy", "definition": "The energy of the path's start less that of the reactants apart. It's negative where the gas binds, before it reacts. Only places near the reacting sites were searched.", "eV": {"r²SCAN+rVV10": -1.08, "rev-vdW-DF2": -0.92, "RPBE": -0.08}, "agreement": "The slab's 2 methods with dispersion agree on the sign, and span 0.16 eV, or 15% of r²SCAN+rVV10's value. RPBE, without dispersion, has the same sign as r²SCAN+rVV10.", "zero_point_term_to_add_eV": {"r²SCAN+rVV10": 0.03}}, {"quantity": "reaction energy", "definition": "The energy of the path's end less that of the reactants apart. It's negative where the step releases energy. The product is the minimum in which this path ends, and may not be the lowest.", "eV": {"r²SCAN+rVV10": -3.41, "rev-vdW-DF2": -2.98, "RPBE": -2.01}, "agreement": "The slab's 2 methods with dispersion agree on the sign, and span 0.43 eV, or 13% of r²SCAN+rVV10's value. RPBE, without dispersion, has the same sign as r²SCAN+rVV10.", "zero_point_term_to_add_eV": {"r²SCAN+rVV10": 0.05}}, {"quantity": "reaction energy to the lowest product found", "definition": "The same equation's energy, to the lowest product of a separate search over sites and conformers, which a learned potential proposed and DFT relaxed. No path to that product was calculated. This case's series take this value. Its route or site, before it relaxed: over one Cu atom. In it Cu60 is bonded to O65, O66, Cu59, Cu55, Cu64, Cu56, Cu61 and Cu57; O65 is bonded to Cu60, Cu61 and Cu57; O66 is bonded to Cu60, Cu55 and Cu59.", "eV": {"r²SCAN+rVV10": -3.61, "rev-vdW-DF2": -3.25, "RPBE": -2.39}, "agreement": "The slab's 2 methods with dispersion agree on the sign, and span 0.36 eV, or 10% of r²SCAN+rVV10's value. RPBE, without dispersion, has the same sign as r²SCAN+rVV10."}], "rate_constants": {"about": "log₁₀ of rates in s⁻¹ over one saddle at one site, by harmonic transition-state theory. Each takes its method's energies, and r²SCAN+rVV10's quantum vibrations of the atoms that the zero-point terms cover, with those under 50 cm⁻¹ raised to that. The spread is that of the methods with dispersion. It isn't the whole error, since tunnelling, other paths, anharmonic motion and the other atoms' entropy are left out. None is given where a barrier is too low for the theory, or from a molecule that the method binds by under 3kT. They haven't been checked against measurements, and aren't rates of growth or etching.", "tables": [{"of": "From the path's start over the saddle. The molecule can desorb instead, so this doesn't rank gases by how readily they react.", "rates": [{"celsius": 100, "log10_per_second": {"r²SCAN+rVV10": 11.8, "rev-vdW-DF2": 11.9, "RPBE": null}, "spread_in_decades": 0.1}]}, {"of": "Backwards from the path's end over the saddle.", "rates": [{"celsius": 100, "log10_per_second": {"r²SCAN+rVV10": -19.1, "rev-vdW-DF2": -15.5, "RPBE": -14.2}, "spread_in_decades": 3.6}, {"celsius": 200, "log10_per_second": {"r²SCAN+rVV10": -12.2, "rev-vdW-DF2": -9.3, "RPBE": -8.3}, "spread_in_decades": 2.9}, {"celsius": 300, "log10_per_second": {"r²SCAN+rVV10": -7.7, "rev-vdW-DF2": -5.3, "RPBE": -4.5}, "spread_in_decades": 2.4}, {"celsius": 400, "log10_per_second": {"r²SCAN+rVV10": -4.5, "rev-vdW-DF2": -2.5, "RPBE": -1.8}, "spread_in_decades": 2.0}]}]}, "states": {"about": "All of these are r²SCAN+rVV10's, unless a key names another method. An atom's number is its place in the cell, and a bonded neighbour is any atom within about 1.3 times the sum of the covalent radii, which at a saddle can be a mere contact. Energies count from the surface before the step, with any arriving gas far away. An imaginary wavenumber is from DFT's curvature along a direction that the optimiser's model gave, so its size is a lower limit. Stiff vibrations are the harmonic ones above 1300 cm⁻¹, of the atoms around the reacting bonds alone. Atoms' moments are Hirshfeld's. Where a molecule has no bound empty level, its LUMO is a state of its box. A d band's centre is taken from 10 eV below the Fermi level to 5 eV above. The dipole is the whole cell's, and is positive where its positive end is on top.", "in_order": [{"state": "the surface before the step", "is": "a minimum", "bonded_neighbours_Å": {"Cu60": "9 Cu at 2.50 to 2.52"}, "bader_charges_e": {"Cu60": -0.03}, "work_function_eV": 4.93, "d_band_centres_from_the_fermi_level_eV": {"Cu60": -2.64}, "dipole_e_Å": 0.0}, {"state": "the arriving gas", "is": "a molecule of O₂", "lengths_Å": {"O65–O66": 1.21}, "stiff_vibrations_per_cm": [1627], "bonded_neighbours_Å": {"O65": "O66 1.21", "O66": "O65 1.21"}, "bader_charges_e": {"O65": 0.0, "O66": 0.0}, "moments_muB": {"molecule": 2.0, "O65": 1.0, "O66": 1.0}, "homo_lumo_gap_eV": {"r²SCAN+rVV10": 3.44}}, {"state": "the path's start", "is": "a minimum", "energy_eV": -1.08, "lengths_Å": {"O65–O66": 1.5, "O65–Cu60": 2.48, "O66–Cu60": 1.9}, "bonded_neighbours_Å": {"Cu60": "O66 1.90, 8 Cu at 2.39 to 2.57", "O65": "O66 1.50, Cu55 1.91, Cu56 2.06", "O66": "O65 1.50, Cu60 1.90, Cu59 2.08"}, "bader_charges_e": {"Cu60": 0.24, "O65": -0.57, "O66": -0.56, "sum over the atoms from the gas": -1.13}, "work_function_eV": 5.31, "dipole_e_Å": -0.18, "other_bonds_since_the_reactants": "Cu55–O65, Cu56–O65 and Cu59–O66 formed"}, {"state": "the saddle", "is": "a saddle", "energy_eV": -0.97, "lengths_Å": {"O65–O66": 1.68, "O65–Cu60": 2.07, "O66–Cu60": 1.92}, "imaginary_wavenumber_per_cm": 432, "bonded_neighbours_Å": {"Cu60": "O66 1.92, O65 2.07, 8 Cu at 2.42 to 2.68", "O65": "Cu55 1.90, Cu60 2.07, Cu56 2.10", "O66": "Cu59 1.92, Cu60 1.92"}, "bader_charges_e": {"Cu60": 0.32, "O65": -0.66, "O66": -0.62, "sum over the atoms from the gas": -1.28}, "work_function_eV": 5.31, "dipole_e_Å": -0.18, "other_bonds_since_the_reactants": "Cu55–O65, Cu56–O65 and Cu59–O66 formed"}, {"state": "the path's end", "is": "a minimum", "energy_eV": -3.41, "lengths_Å": {"O65–O66": 2.91, "O65–Cu60": 1.93, "O66–Cu60": 1.93}, "bonded_neighbours_Å": {"Cu60": "O65 1.93, O66 1.93, 9 Cu at 2.51 to 2.72", "O65": "Cu56 1.83, Cu55 1.85, Cu60 1.93", "O66": "Cu64 1.83, Cu59 1.85, Cu60 1.93"}, "bader_charges_e": {"Cu60": 0.52, "O65": -0.99, "O66": -0.99, "sum over the atoms from the gas": -1.97}, "work_function_eV": 5.42, "dipole_e_Å": -0.23, "other_bonds_since_the_reactants": "Cu55–O65, Cu56–O65, Cu59–O66 and Cu64–O66 formed"}]}, "structures": {"about": "Positions in Å of the reacting groups and the atoms that hold them, with the vacuum along +z. The slab is periodic in its plane, so two bonded atoms may be printed a cell apart. The minima and saddles are r²SCAN+rVV10's.", "the path's start": "Cu55 4.91 1.28 12.12; Cu56 3.82 3.61 12.27; Cu59 7.47 1.47 12.28; Cu60 6.39 3.79 12.12; Cu64 8.86 3.67 12.11; O65 4.89 2.48 13.61; O66 6.39 2.63 13.63", "the saddle": "Cu55 4.96 1.32 12.15; Cu56 3.78 3.64 12.23; Cu59 7.53 1.41 12.25; Cu60 6.33 3.80 12.16; Cu64 8.84 3.66 12.14; O65 5.17 2.67 13.46; O66 6.85 2.61 13.58", "the path's end": "Cu55 5.00 1.35 12.20; Cu56 3.68 3.71 12.19; Cu59 7.59 1.35 12.20; Cu60 6.29 3.71 12.38; Cu64 8.90 3.70 12.19; O65 4.83 2.83 13.30; O66 7.74 2.83 13.30"}, "run_times": ["search for the step's paths with the learned potential PET-MAD and D3(BJ) (66 atoms): 823 s on 16 vCPUs (AMD EPYC).", "first guesses at the step's saddles with the learned potential PET-MAD and D3(BJ) (66 atoms): 181 s on 16 vCPUs (AMD EPYC).", "searches for saddles and their ends with a learned potential, and not DFT, 3 runs (66 atoms): 9 to 260 s each on one shared H100.", "turning groups about their bonds, with no energies: 2 s on 4 vCPUs (AMD EPYC).", "relaxations with a learned potential, and not DFT, 2 runs (66 atoms): 14 to 33 s each on one shared H100.", "checks of the proposed structures with the learned potential PET-MAD and D3(BJ), 2 runs (66 atoms): 19 to 73 s each on 8 vCPUs (AMD EPYC).", "r²SCAN+rVV10 relaxation in our DFT code, with the learned potential PET-MAD choosing the steps (64 atoms): 114 s on 16 vCPUs (AMD EPYC).", "r²SCAN+rVV10 single point in our DFT code, with a search for lower electronic states (64 atoms): 611 s on 16 vCPUs (AMD EPYC).", "r²SCAN+rVV10 relaxation of a molecule in our DFT code, with the learned potential PET-MAD choosing the steps (2 atoms): 52 s on 8 vCPUs (AMD EPYC).", "r²SCAN+rVV10 single point of a molecule in our DFT code, with a search for lower electronic states (2 atoms): 26 s on 8 vCPUs (AMD EPYC).", "r²SCAN+rVV10 search for saddles and their ends in our DFT code, with the learned potential PET-MAD choosing the steps (66 atoms): 3,553 s on 32 vCPUs (AMD EPYC).", "r²SCAN+rVV10 single point in our DFT code, with a search for lower electronic states, 9 runs (66 atoms): 274 to 680 s each on 32 vCPUs (AMD EPYC, AMD EPYC 9755, Intel Xeon).", "r²SCAN+rVV10 relaxation in our DFT code, with the learned potential PET-MAD choosing the steps, 6 runs (66 atoms): 236 to 1,422 s each on 32 vCPUs (AMD EPYC, Intel Xeon).", "search for the lowest product with the learned potential PET-MAD and D3(BJ) (66 atoms): 123 s on 16 vCPUs (Intel Xeon).", "rev-vdW-DF2 single point in our DFT code, with a search for lower electronic states, 2 runs (64 to 66 atoms): 245 to 819 s each on 16 vCPUs (AMD EPYC, Intel Xeon).", "RPBE single point in our DFT code, with a search for lower electronic states, 2 runs (64 to 66 atoms): 401 to 449 s each on 16 vCPUs (Intel Xeon).", "rev-vdW-DF2 single point of a molecule in our DFT code, with a search for lower electronic states (2 atoms): 38 s on 8 vCPUs (AMD EPYC).", "RPBE single point of a molecule in our DFT code, with a search for lower electronic states (2 atoms): 21 s on 8 vCPUs (AMD EPYC).", "rev-vdW-DF2 single points on 3 structures in our DFT code, with a search for lower electronic states (66 atoms): 1,054 s on 16 vCPUs (AMD EPYC).", "RPBE single points on 3 structures in our DFT code, with a search for lower electronic states (66 atoms): 1,088 s on 16 vCPUs (Intel Xeon).", "r²SCAN+rVV10 force constants by finite differences in our DFT code, 4 runs (64 to 66 atoms): 385 to 759 s each on 16 vCPUs (AMD EPYC, Intel Xeon).", "r²SCAN+rVV10 force constants by finite differences in our DFT code (2 atoms): 197 s on 8 vCPUs (Intel Xeon)."]}